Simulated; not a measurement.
{"formula": "RbMgInBr4", "space_group": "P2_1/m", "property": "orbital make-up of the electronic states", "method": {"name": "r²SCAN+rVV10, with Löwdin's projections of the states", "program": "our DFT code", "known_error": "In our tests on 61 crystals, our DFT code and VASP agreed within 0.05 eV on a centre and 1 point on a share nine times in ten, but another choice of orbitals often changes a share by 10 to 60% of itself, and typically moves a centre by 0.1 eV, or by 0.3 for an early metal's d and 0.7 for a metal's p."}, "notes": ["Our DFT code projects the states on free atoms' orbitals, made orthogonal by Löwdin's method, and our own script averages over energy, so counts and shares are approximate.", "A shell's centre is the mean energy of the middle 80% of its filled states, over all its element's atoms, and its marks are the means around their 10% and 90% points. Its count includes its share of the bonds, so a formally empty shell has one too.", "Energies are from the valence-band top, and states are counted down to −17 eV. A shell may have gaps between its marks, so its centre is a mean and needn't be a level. Weight in a distant band can pull a mark far out, and the centre too.", "The shares of the highest filled and the lowest empty state are means over any states that are degenerate with them. Those within 0.3 eV can differ, since a flatter band nearby can outweigh that state.", "The rest of the states lies in shells that aren't named, such as most elements' outer s, or in no orbital, as between the atoms. Most metals' empty p shells aren't projected on, so their neighbours' counts and shares take in part of that weight.", "These states are calculated without spin–orbit coupling, which would split Br 4p, In 5p and Rb 4p.", "The remaining notes are on the crystal's structure and ground state.", "The gap of a halide in r²SCAN+rVV10 is typically 25 to 35% too narrow, by our tests."], "values": {"filled_shells": {"Rb 4p": {"electrons_per_atom": 6.0, "centre_eV": -10.02, "lower_mark_eV": -10.1, "upper_mark_eV": -10.0}, "In 5s": {"electrons_per_atom": 1.9, "centre_eV": -2.24, "lower_mark_eV": -4.1, "upper_mark_eV": -0.2}, "In 5p": {"electrons_per_atom": 0.8, "centre_eV": null, "lower_mark_eV": null, "upper_mark_eV": -1.5}, "Br 4p": {"electrons_per_atom": 5.6, "centre_eV": -2.04, "lower_mark_eV": -3.4, "upper_mark_eV": -1.1}}, "shares_within_0.3_eV_of_the_valence_band_top_percent": {"Br 4p": 53, "In 5s": 43, "In 5p": 2, "the rest": 2}, "shares_within_0.3_eV_of_the_conduction_band_bottom_percent": {"In 5p": 81, "Br 4p": 11, "In 5s": 1, "the rest": 8}, "shares_of_the_highest_filled_state_percent": {"Br 4p": 55, "In 5s": 40, "In 5p": 2, "the rest": 2}, "shares_of_the_lowest_empty_state_percent": {"In 5p": 83, "Br 4p": 9, "the rest": 8}}, "structure": {"cell": {"a": 6.88, "b": 7.484, "c": 9.976, "beta": 111.87}, "sites": [["Rb", "2e", 0.1848, 0.25, 0.4164], ["Mg", "2e", 0.7102, 0.25, 0.7921], ["In", "2e", 0.3307, 0.25, 0.9938], ["Br", "2e", 0.946, 0.25, 0.6579], ["Br", "2e", 0.9083, 0.25, 0.0584], ["Br", "4f", 0.5241, 0.0127, 0.2796]], "relaxed_in": "r²SCAN+rVV10", "starting_structure": "a calculated one from the Alexandria database"}, "ground_state": {"method": "r²SCAN+rVV10", "program": "our DFT code", "energy_above_hull_meV_per_atom": 51, "magnetic_order": "none"}, "notes_on_the_results": {"notes": ["Part of In 5p lies far down, among the s bands, which pull its lower mark down to −14.3 eV, and can pull its centre too, which comes out at −4.00 eV, so neither is given as a value.", "The highest energy at which Rb 4p holds most of the states is −9.97 eV, and the next band begins 5.65 eV above that."]}, "run_times": {"this_property": ["Our DFT code, r²SCAN+rVV10 single point with density of states (14 atoms, 48 k-points, 432-point k-mesh for the density of states): 31 s on 16 vCPUs (Intel Xeon)."]}}